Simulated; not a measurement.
{"formula": "SmPO4", "space_group": "P2_1/c", "property": "the electronic and static permittivities, Born charges and optical vibrations at Γ", "method": {"name": "the dielectric response, starting from the crystal as relaxed in BLYP", "program": "our DFT code", "run_in": "BLYP", "as_run": ["Our DFT code calculated the response to a field and the vibrations at Γ by perturbation theory in BLYP, for the relaxed crystal."], "by_quantity": ["birefringence: BLYP, of the electrons alone, at long wavelengths; in size", "refractive index: BLYP, of the electrons alone, at long wavelengths"], "in_general": "Perturbation theory gives the electronic permittivity and, except in most magnets, the Born charges. Where it can't take the ground state's functional, another stands in. Harmonic vibrations give the ions' part. Against measurements, r²SCAN's electronic permittivity was typically 5% off (HSE06's 2%), at worst 31% high or 66% low, and the top frequency 3%. Across 120 crystals, r²SCAN's static permittivity was typically 4% off below 20, and 21% above. Our DFT code gives the electrons' response and force constants. A repeat uses VASP. Our own scripts take slopes where runs give only forces or Berry phases, impose symmetry and sum rules, find the modes, and apply Gonze and Lee's formulas.", "caveats": ["Our PAW files hold the 4f electrons of Sm in the core, as those of a trivalent ion, so its 4f moments and levels are left out unless a method treats that shell by name."]}, "notes": ["Our DFT code calculated the response to a field and the vibrations at Γ by perturbation theory in BLYP, for the relaxed crystal."], "structure": {"cell": {"a": 6.48, "b": 7.03, "c": 8.19, "beta": 125.71}, "sites": [["Sm", "4e", 0.192, 0.1539, 0.2852], ["P", "4e", 0.308, 0.6588, 0.1982], ["O", "4e", 0.1198, 0.6684, 0.6175], ["O", "4e", 0.1825, 0.5031, 0.2484], ["O", "4e", 0.3429, 0.5972, 0.033], ["O", "4e", 0.416, 0.2075, 0.1228]], "relaxed_in": "BLYP", "starting_structure": "a measured one from the Crystallography Open Database"}, "values": {"electronic_permittivity": 3.41, "static_permittivity": 12.8, "refractive_index": 1.846, "birefringence": 0.08, "lowest_optical_vibration_at_Γ_in_cm⁻¹": 80, "highest_vibration_at_Γ_without_the_longitudinal_shift_in_cm⁻¹": 1034, "highest_vibration_at_Γ_with_the_longitudinal_shift_in_cm⁻¹": 1111}, "notes_on_the_results": {"notes": ["Electronic permittivity ε∞, with the ions held: 3.31 along b, and from 3.31 to 3.60 in the plane of a and c, with a mean of 3.41. Well below the gap and above the vibrations, the mean gives a refractive index of 1.846, and the birefringence is 0.080.", "Born charges in e, as means over directions: Sm +4.06, P +3.57 (principal values +3.19, +3.38 and +4.14), O1 −1.93 (principal values −2.59, −1.72 and −1.48), O2 −1.91 (principal values −2.81, −1.88 and −1.05), O3 −1.92 (principal values −2.76, −1.82 and −1.19), O4 −1.86 (principal values −2.65, −1.90 and −1.04).", "Static permittivity, with the ions free and the cell held: 11.5 along b, and from 11.7 to 15.1 in the plane of a and c, with a mean of 12.8. Of the 9.36 that the ions add to the mean, 1.53 comes from the vibration at 155 cm⁻¹ (kinetic energy 49% O, 40% Sm and 11% P), 1.44 from that at 190 cm⁻¹ (65% O and 27% Sm) and 1.36 from that at 165 cm⁻¹ (65% O, 25% Sm and 11% P). The lowest vibration that adds 0.1 or more is at 87 cm⁻¹ (86% Sm and 11% O), and adds 0.17. The polar vibrations' mean frequency, weighted by what each adds and taken over inverse squares, is 156 cm⁻¹.", "Optical vibrations at Γ, without the longitudinal shift, run from 80 to 1034 cm⁻¹, and number 69. The lowest one's kinetic energy is 90% Sm, and the highest one's 58% O and 42% P. With the field that a long polar wave brings, the highest frequency in any direction is 1111 cm⁻¹."]}, "run_times": {"this_calculation": ["Our DFT code, BLYP DFPT Γ-point phonons, permittivity and Born charges with their ground state (24 atoms, 36 k-points): 4.0 min on 16 vCPUs (AMD EPYC)."]}}